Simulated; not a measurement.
{"what": "Modifying a surface, as before an etch: N replaced by 2 O, on bare HfN(100)", "coverage": "6 exchanges in the cell, which is 7.4 per nm², or 3/4 for each (1×1) cell of the unreconstructed face", "series": "The coverage changes, through 1, 2, 4, 6 and 8 in the cell.", "method": "Plane-wave PAW DFT in our DFT code, with a smooth cutoff centred on 570 eV, a shifted 4×4 mesh, a dipole correction, and Gaussian smearing of 0.2 eV, extrapolated to zero. Slabs and gases were relaxed in r²SCAN+rVV10. RPBE and rev-vdW-DF2 are single points on the r²SCAN+rVV10 structures and lattice, and of those only rev-vdW-DF2 has dispersion. The cell keeps the untreated lattice, so a modified layer can be strained. Energies have no zero-point, thermal or spin–orbit terms, and none is a barrier. Each slab's energy had a search for lower electronic states, spin-polarised ones included. Each gas is the lowest of a few shapes, in each functional's own lowest spin, which needn't be the measured ground state.", "starting_surface": "Hf₃₂N₃₂, over 81.5 Å². The slab was cut from the bulk crystal, with 4 atomic layers. The lowest 2 are held at the bulk's places.", "search": "Basin hopping with short anneals, on the learned potentials PET-MAD-XS and PET-MAD-S (1.6), which have no spin, tried 13,064 structures, with the added atoms on the surface, in its bonds and beneath it. From the lowest, 400 more were tried on another learned potential. The lowest structures on like materials were also tried here, first on a learned potential. The structure shown was missed by this coverage's own search, and made from the lowest on a material with other elements of the same groups. The surface's own atoms could move, but none was added or lost beyond the exchange, which fixes only the net composition. A structure didn't count if a molecule had come off, if two like added atoms had bonded, if one lay among the held atoms, or if it stood over 6 Å above the starting top. DFT calculated 20 of them and relaxed 4, with PET-MAD-S choosing the optimiser's steps. DFT ranked them without spin, apart from the few that had a search for lower states, and then tried 18 of the others again with spin. The lowest in this cell needn't be the real surface's form, nor one that it can reach.", "known_errors": "This surface's values haven't been checked against measurements. On elemental metals, r²SCAN+rVV10 overbound 14 measured adatoms by a mean 12% of their bonds (0.41 eV), and RPBE erred by 5%. Against nine measured enthalpies of reactions among main-group gases, the bare electronic energies were off by a mean 2% (0.16 eV) in r²SCAN+rVV10, 8% in RPBE, 5% in rev-vdW-DF2 and 2% in HSE06. Against four of tungsten's fluorides, which also lack spin–orbit coupling, r²SCAN+rVV10 overbound by a mean 7% (0.9 eV). Removal energies haven't been checked against measurements, and aren't etch rates. They can jump by several eV between coverages, with how well the hole heals. Of about 1,600 whose remaining atoms another calculation also reached, a fifth were over 10% lower with the rest in its lowest known form. RPBE's removal energies can be far below the others'. In one test each on Si, TiN and HfO₂, relaxing the slabs in RPBE at its own volume raised them by 1, 5 and 19% (up to 0.65 eV), which closed under a fifth of that difference. A second search, twice as hard and from another seed, ended over 0.05 eV a cell above or below the first in 3 of 78 plain overlayers, and in 33 of 76 rebuilt layers. Those 33 differed by a median 3% of the mean reaction energy (0.04 eV), and four by over 10%. On the same structures and one k-point, VASP differed from our DFT code by a mean 0.7% in both 173 reaction energies (0.01 eV) and 100 removal energies (0.03 eV). Lower structures can still have been missed. A rebuilt layer's shift of levels depends on the structure that its search ended in, which all the methods share. In 76 such layers a second search moved it by a mean 22% (0.24 eV) in r²SCAN+rVV10, and by up to 2 eV, with a change of sign. It moved 78 plain overlayers' shifts by a mean 4%, and seven of those by 0.05 to 0.5 eV.", "doubts": ["Some of these results are doubtful; see the notes after them."], "lowest_structure_in_r²SCAN+rVV10": "Back bonds broken in the cell, besides those of the atoms that were exchanged: 2. Added atoms that lie beneath a neighbour: 0. Atoms other than H, N, O, S and halogens that lie over 1.2 Å from the starting places that they best match: 2 Hf (up to 5.5 Å; 2 lifted by over 1.5 Å, and at most 2.3). New bonds among the surface's own atoms: 2 Hf–N.", "reaction_energies_eV (negative is downhill)": [{"reaction": "N(surface) + 2 H₂O(g) → 2 O(surface) + NH₃(g) + 1/2 H₂(g)", "mean_from_the_starting_surface": {"r²SCAN+rVV10": -3.3, "RPBE": -2.7, "rev-vdW-DF2": -2.95}, "methods_on_its_sign": "they agree", "mean_from_4_to_6_in_the_cell": {"r²SCAN+rVV10": -3.85, "RPBE": -3.17, "rev-vdW-DF2": -3.44}}, {"reaction": "N(surface) + O₂(g) → 2 O(surface) + 1/2 N₂(g)", "mean_from_the_starting_surface": {"r²SCAN+rVV10": -7.27, "RPBE": -6.61, "rev-vdW-DF2": -6.96}, "methods_on_its_sign": "they agree"}], "taking_off_an_atom": {"about": "The energy to take one atom of the surface into the gas, alone or with ligands from within 5 Å. PET-MAD-S ranked up to 12 unlike atoms that have enough within that reach, mostly with only their own and the nearest others, and DFT relaxed what the easiest of those left behind. That had no further search, so each value is an upper bound on its reaction's energy in this cell. A lone atom was taken from a modified site. Bonds and moves are net changes, since a like atom can drop into the hole. Only these products were tried.", "from_this_surface": [{"leaves_as": "Hf(g)", "its_unpaired_electrons_in_r²SCAN+rVV10": 2, "energy_eV": {"r²SCAN+rVV10": 6.85, "RPBE": 5.39, "rev-vdW-DF2": 6.97}, "methods_on_the_sign": "they agree", "bonds_cut": {"Hf–N": 3, "Hf–O": 3}, "atoms_tried": 3, "largest_move_of_the_rest_Å": 1.16, "doubts": ["Some of these results are doubtful; see the notes after them."], "notes_on_the_results": {"doubts": ["It's magnetic in r²SCAN+rVV10 (1.2 μB over all atoms) but hardly or not at all in RPBE, so that may be r²SCAN's known excess of magnetism."]}}, {"leaves_as": "HfO₂(g)", "its_unpaired_electrons_in_r²SCAN+rVV10": 0, "energy_eV": {"r²SCAN+rVV10": 9.52, "RPBE": 7.25, "rev-vdW-DF2": 8.67}, "methods_on_the_sign": "they agree", "bonds_cut": {"Hf–N": 1, "Hf–O": 4}, "its_ligands": "It had 2 of its 2 ligands already.", "atoms_tried": 3, "largest_move_of_the_rest_Å": 0.32, "doubts": ["Some of these results are doubtful; see the notes after them."], "notes_on_the_results": {"doubts": ["It's magnetic in r²SCAN+rVV10 (0.8 μB over all atoms) but hardly or not at all in RPBE, so that may be r²SCAN's known excess of magnetism."]}}, {"leaves_as": "NO(g)", "its_unpaired_electrons_in_r²SCAN+rVV10": 1, "energy_eV": {"r²SCAN+rVV10": 10.99, "RPBE": 9.19, "rev-vdW-DF2": 10.39}, "methods_on_the_sign": "they agree", "bonds_cut": {"Hf–N": 6, "Hf–O": 2}, "its_ligands": "It had none of its 1 ligand, and took 1 from other atoms.", "atoms_tried": 2, "largest_move_of_the_rest_Å": 0.29, "doubts": ["Some of these results are doubtful; see the notes after them."], "notes_on_the_results": {"doubts": ["It's magnetic in r²SCAN+rVV10 (1.2 μB over all atoms) but hardly or not at all in RPBE, so that may be r²SCAN's known excess of magnetism."]}}], "from_the_starting_surface": [{"leaves_as": "Hf(g)", "its_unpaired_electrons_in_r²SCAN+rVV10": 2, "energy_eV": {"r²SCAN+rVV10": 8.68, "RPBE": 7.59, "rev-vdW-DF2": 8.72}, "methods_on_the_sign": "they agree", "bonds_cut": {"Hf–N": 5}, "atoms_tried": 1, "largest_move_of_the_rest_Å": 0.16}]}, "the_modified_layer": {"about": "All in r²SCAN+rVV10, as means over each group. For the surface's own atoms, two numbers are the values before and after the modification. Bonds are judged by distance. A back bond joins two of the starting surface's atoms, other than H and terminal groups, and counts as broken once it's 25% longer or another atom has gone into it. ICOHP (more negative for a stronger covalent bond, and not a bond energy) and the bond order ICOBI come from our DFT code's own, still provisional projection, and compare only between bonds of the same elements. Bader's charges are left out where their basins are in doubt. Löwdin's depend on the projection, and show only trends.", "added_atoms": [{"atoms": "4 O, bonded to 2 Hf", "height_over_those_Å": 0.88, "Bader_charge_e": -1.25, "Löwdin_charge_e": -0.63, "O–Hf": {"length_Å": 1.957, "ICOHP_eV": -7.08, "ICOBI": 0.94}}, {"atoms": "4 O, bonded to 3 Hf", "height_over_those_Å": 0.54, "Bader_charge_e": -1.35, "Löwdin_charge_e": -0.69, "O–Hf": {"length_Å": 2.098, "range_Å": [2.06, 2.14], "ICOHP_eV": -4.91, "ICOBI": 0.59}}, {"atoms": "4 O, bonded to 4 Hf", "height_over_those_Å": 0.39, "Bader_charge_e": -1.42, "Löwdin_charge_e": -0.7, "O–Hf": {"length_Å": 2.217, "range_Å": [2.14, 2.3], "ICOHP_eV": -3.74, "ICOBI": 0.44}}], "lowest_and_highest_added_atom_over_the_starting_top_Å": [-0.24, 1.99], "mean_distance_to_the_nearest_like_added_atom_Å": {"O": 2.91}, "the_surface's_atoms": [{"atoms": "6 Hf, bonded to 1 O of the added atoms", "rise_Å": -0.05, "Bader_charge_e": [1.95, 2.11], "change_of_Löwdin_charge_e": 0.14, "back_bonds_an_atom": {"before": 6.0, "kept": 5.0, "lost_in_the_exchange": 1.0}, "kept_back_bonds": {"to": "N", "length_Å": [2.257, 2.248], "ICOHP_eV": [-3.52, -3.8], "ICOBI": [0.434, 0.497]}}, {"atoms": "2 Hf, bonded to 3 O of the added atoms", "rise_Å": 0.1, "Bader_charge_e": [2.04, 2.2], "change_of_Löwdin_charge_e": 0.18, "back_bonds_an_atom": {"before": 5.0, "kept": 3.0, "lost_in_the_exchange": 2.0}, "kept_back_bonds": {"to": "N", "length_Å": [2.223, 2.28], "ICOHP_eV": [-4.14, -3.55], "ICOBI": [0.6, 0.475]}}, {"atoms": "4 Hf, bonded to 4 O of the added atoms", "rise_Å": 0.23, "Bader_charge_e": [2.04, 2.51], "change_of_Löwdin_charge_e": 0.43, "back_bonds_an_atom": {"before": 5.0, "kept": 2.0, "lost_in_the_exchange": 3.0}, "kept_back_bonds": {"to": "N", "length_Å": [2.203, 2.305], "ICOHP_eV": [-4.22, -3.26], "ICOBI": [0.618, 0.424]}}, {"atoms": "2 lifted Hf, bonded to 4 O of the added atoms", "rise_Å": 2.29, "Bader_charge_e": [2.04, 2.52], "change_of_Löwdin_charge_e": 0.54, "back_bonds_an_atom": {"before": 5.0, "kept": 0.0, "broken": 1.0, "lost_in_the_exchange": 4.0, "new": {"N": 1.0}}}], "broken_back_bonds_in_the_cell": 2, "the_cell's_net_and_summed_absolute_moments_μB": {"after": [1.04, 1.0], "note": "1.0 of that last sum lies on the held atoms at the slab's back, and not in the modified layer."}}, "levels_eV": {"work_function_before_and_after": {"r²SCAN+rVV10": [2.45, 2.91], "RPBE": [2.22, 2.85], "rev-vdW-DF2": [2.84, 3.33]}, "its_change": {"r²SCAN+rVV10": 0.46, "RPBE": 0.64, "rev-vdW-DF2": 0.49}}, "other_structures": {"others_that_r²SCAN+rVV10_relaxed_to_within_0.01_to_0.2_eV_a_cell": 0, "some_with_other_sites_or_bonds (which needn't be the next lowest)": [{"r²SCAN+rVV10_energy_above_this_one_eV_a_cell": 0.27, "added_atoms": "5 O bonded to 2 Hf; 4 O bonded to 4 Hf; 3 O bonded to 3 Hf. Broken bonds of the surface's own: 2. New ones: 2."}]}, "structure": {"about": "Relaxed in r²SCAN+rVV10, in Cartesian Å, and without its 32 deepest atoms.", "cell": [[9.03, 0.0, 0.0], [0.0, 9.03, 0.0], [0.0, 0.0, 26.0]], "added": ["O 6.83 2.48 10.83", "O 4.74 4.57 10.83", "O 8.97 8.80 10.83", "O 2.03 6.72 10.83", "O 6.98 6.56 10.82", "O 8.82 4.72 10.82", "O 6.94 0.03 8.66", "O 2.29 4.68 8.66", "O 4.48 6.61 8.66", "O 8.87 2.22 8.66", "O 4.66 2.40 8.60", "O 2.11 8.88 8.60"], "others": ["Hf 0.07 6.85 10.97", "Hf 6.70 4.44 10.97", "Hf 2.37 6.87 8.92", "Hf 6.68 2.15 8.92", "Hf 4.40 4.42 8.92", "Hf 0.09 0.11 8.92", "N 6.70 4.44 8.85", "N 0.07 6.84 8.85", "Hf 6.77 6.77 8.78", "Hf 9.03 4.51 8.78", "N 6.77 2.25 6.61", "N 4.51 4.52 6.61", "N 2.26 6.77 6.61", "N 9.03 0.01 6.61", "N 0.01 4.50 6.60", "N 6.76 6.78 6.60", "N 2.25 2.26 6.54", "N 4.52 9.03 6.54", "Hf 2.31 0.06 6.49", "Hf 4.46 2.20 6.49", "Hf 6.76 4.50 6.49", "Hf 0.02 6.79 6.49", "Hf 2.27 4.46 6.45", "Hf 4.50 6.82 6.45", "Hf 6.72 0.02 6.45", "Hf 0.05 2.24 6.45"]}, "notes_on_the_results": {"doubts": ["It's magnetic in r²SCAN+rVV10 (1.0 μB over all atoms) but hardly or not at all in RPBE, so that may be r²SCAN's known excess of magnetism."]}, "run_times": ["r²SCAN+rVV10 relaxation of the starting surface in our DFT code, with other functionals' single points (64 atoms): 7,246 s on 16 vCPUs (Intel Xeon).", "r²SCAN+rVV10 relaxations of a gas in our DFT code, with other functionals' single points, 8 runs (1 to 4 atoms): 29 to 1,340 s each on 8 vCPUs (AMD EPYC, AMD EPYC 9755, Intel Xeon).", "relaxations with the treatment undone, on the learned potential PET-MAD-S (1.6): 55 s on 32 vCPUs (AMD EPYC 9755).", "r²SCAN+rVV10 relaxations of the surfaces that products leave behind, in our DFT code, with other functionals' single points, 2 runs (63 to 68 atoms): 1,274 to 13,290 s each on 32 vCPUs (AMD EPYC, AMD EPYC 9755).", "basin hopping on the learned potentials PET-MAD-XS and PET-MAD-S (1.6), 2 runs (70 atoms): 1,090 to 1,694 s each on 16 vCPUs (AMD EPYC, Intel Xeon).", "random changes to structures, with no calculation, 2 runs: 6 s each on 4 vCPUs (Intel Xeon).", "relaxations with a learned potential, and not DFT, 4 runs (70 atoms): 1 to 24 s each on one shared H100.", "r²SCAN+rVV10 relaxations of a coverage's candidates in our DFT code, with other functionals' single points, 3 runs (70 atoms): 3,116 to 8,958 s each on 32 vCPUs (AMD EPYC, AMD EPYC 9755, Intel Xeon 6975P-C)."]}